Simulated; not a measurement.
{"what": "The passage of one Ag atom through monolayer 1H-MoSe₂ with two neighbouring empty Se columns.", "series": ["Metals through monolayer 1H-MoSe₂ with two neighbouring empty Se columns (the metal changes)", "Ag through openings in monolayer 1H-MoSe₂ (the opening changes)"], "method": "Plane-wave PAW DFT in our DFT code, with a smooth cutoff about 450 eV, Gaussian smearing of 0.01 eV, a dipole correction and a search for lower electronic states at each minimum and top. Structures, and every value that names no other method, are from r²SCAN+rVV10 on Γ alone, at its own lattice constant. The values of HSE06+rVV10, rev-vdW-DF2, RPBE are single points at those structures, and not their own minima or saddles. HSE06's rVV10 has our DFT code's own fitted damping. RPBE has no dispersion. Each value under energies includes the change that r²SCAN+rVV10 gave on a Γ-centred 3×3 k-mesh. The periodic cell is neutral, with one guest, and the sheet free-standing, with no substrate, metal film or field. Energies are static, with no zero-point or thermal terms, and with collinear spin and no spin–orbit coupling.", "search": "The learned potential PET-MAD-S 1.6 proposed the structures: it dropped the atom on up to ten spots of each face (or of one, where they're alike) and put it at 16 random places in the sheet, all within 3.1 Å of the defect's middle, and relaxed 12 ways through, of which 3 had their minima relaxed in DFT. The minima and tops given here were then relaxed in r²SCAN+rVV10, with every atom free and the cell fixed, the tops by a climbing elastic band. The atom was also dropped into the widest channel in r²SCAN+rVV10 itself. The path is the lowest over all those hops, which may be joined through copies by symmetry. Hops that looked far lower than the highest weren't climbed. No path was tried on which the atom stays behind in place of one of the sheet's, so a lower route may exist. The landings and the path were chosen on the coarser k-mesh. In choosing the deepest minimum, one more within 0.15 eV of the lowest was also compared on the finer one.", "lab_check": "The barriers are unchecked, as we found no measured one for a metal's passage through a known opening. Against related measurements, mostly on supported sheets or bulk crystals, r²SCAN+rVV10 missed two of our marks. Taking a top under the free atom's energy plus 0.3 eV as passable, it gave 4 of 5 reported outcomes (3 of them inferred with DFT's help), but not the only one that was blocked, Au at bilayer silica. For K on graphene it gave a binding 46% (0.46 eV) stronger, and a height just over 7% lower, than those on graphite, against marks of 25% and 7%. It met our marks on 6 bond lengths in graphene's holes (1.2% off on average; 4 are EXAFS fits of N-doped carbon powders) and on adatoms' sites and magnetism (5 of 6 right, but not Co's site).", "known_errors": "The search can miss a lower path or minimum. A second one, with other random starts and twice the effort, moved 5 of 58 random cases' barriers by over 0.1 eV: one down by 0.4 eV (53%), and four up by 8 to 14%. Another learned potential led DFT to a barrier over 0.1 eV lower in 2 of 27 (by 4 to 5%), and to such a deeper minimum in 1 of 28 (by 7% of its binding). Cells about twice as large moved 10 barriers by 0.05 eV on average (1.5% of their mean, but 45% of the smallest), and their binding energies by up to 7%, though the cases that depend most on the k-mesh weren't among them. In 4 cases VASP, on the same structures, differed by up to 0.02 eV in the barrier (at most 8%) and up to 0.13 eV in the binding energy (29% of that one).", "definitions": "A minimum counts if the guest has pulled none of the sheet's atoms from its place and lies within 3.9 Å of the defect's axis, or else only where no other was found. A landing is the lowest such one that an atom dropped from that side relaxed into, which can lie within the sheet, or at which the proposed paths stopped at over 2.2 Å from the middle on that side, if the way from there has the same top. A barrier is the path's top over that landing, so it leaves out the energy to get away again afterwards. The binding energy is the free atom's and the empty sheet's, less that of the deepest minimum that counts, which needn't lie on the path. A height is over the sheet's middle plane, as that lies about the atom. The solid metal is fcc Ag.", "empty_sheet": {"cell": "Mo27Se50", "unstrained_lattice_constant_A": 3.304, "faces_are_alike": true, "widest_straight_channel_radius_to_the_nuclei_A": 2.0, "cell_moment_muB": {"r²SCAN+rVV10": 0.0, "HSE06+rVV10": 0.0, "rev-vdW-DF2": 0.0, "RPBE": 0.0}, "highest_filled_and_lowest_empty_level_from_the_upper_vacuum_eV": {"r²SCAN+rVV10": [-5.41, -4.77], "HSE06+rVV10": [-5.7, -4.52]}, "about": "This is the lowest form that was found from starts near the plain cut. One whose atoms have hopped to other sites could be lower.", "largest_move_as_the_opening_relaxed_A": 1.86}, "free_atom_moment_muB": {"r²SCAN+rVV10": 1.0, "HSE06+rVV10": 1.0, "rev-vdW-DF2": 1.0, "RPBE": 1.0}, "outcome": "In r²SCAN+rVV10 the opening holds the atom 1.8 eV more tightly than the perfect sheet does, so getting away costs more than passing.", "energies": {"barrier_from_above_eV": {"r²SCAN+rVV10": 1.07, "HSE06+rVV10": 0.76, "rev-vdW-DF2": 1.26, "RPBE": 1.01}, "binding_energy_eV": {"r²SCAN+rVV10": 2.62, "HSE06+rVV10": 2.51, "rev-vdW-DF2": 2.42, "RPBE": 1.58}, "top_over_the_free_atom_eV": {"r²SCAN+rVV10": -1.37, "HSE06+rVV10": -1.53, "rev-vdW-DF2": -0.93, "RPBE": -0.37}, "top_over_the_deepest_minimum_eV": {"r²SCAN+rVV10": 1.25, "HSE06+rVV10": 0.98, "rev-vdW-DF2": 1.49, "RPBE": 1.21}, "deepest_minimum_over_the_solid_metal_eV": {"r²SCAN+rVV10": 0.54}, "top_over_the_solid_metal_eV": {"r²SCAN+rVV10": 1.79}, "deepest_minimum_over_an_adatom_on_the_perfect_sheet_eV": {"r²SCAN+rVV10": -1.78, "HSE06+rVV10": -1.77, "rev-vdW-DF2": -1.73, "RPBE": -1.42}, "top_over_an_adatom_on_the_perfect_sheet_eV": {"r²SCAN+rVV10": -0.53, "HSE06+rVV10": -0.79, "rev-vdW-DF2": -0.24, "RPBE": -0.2}}, "agreement": {"barrier_from_above": "The 4 functionals span 0.50 eV (47% of r²SCAN+rVV10's value), and agree on the sign.", "binding_energy": "The 4 functionals span 1.04 eV (40% of r²SCAN+rVV10's value), and agree on the sign.", "top_over_the_free_atom": "The 4 functionals span 1.16 eV (85% of r²SCAN+rVV10's value), and agree on the sign."}, "rates": {"about": "log₁₀ of the passages a second of an atom at the upper landing, by Arrhenius's law with an assumed, and not calculated, attempt frequency of 10¹³ per second. It leaves out getting away on the far side, and the atom's leaving by easier ways.", "at_100_C": {"r²SCAN+rVV10": -1.5, "HSE06+rVV10": 2.7, "rev-vdW-DF2": -4.0, "RPBE": -0.6, "spread_in_decades": 6.8}, "at_400_C": {"r²SCAN+rVV10": 5.0, "HSE06+rVV10": 7.3, "rev-vdW-DF2": 3.6, "RPBE": 5.4, "spread_in_decades": 3.7}}, "landing_from_above": {"height_A": 2.23, "nearest_neighbours_A": {"Mo": [2.8, 2.81, 2.84]}, "guest_hirshfeld_moment_muB": 0.0, "guest_bader_charge_e": 0.15, "sheet_bonds_opened": ["Mo–Se from 2.53 to 3.07 Å", "Mo–Mo from 2.69 to 3.45 Å"], "sheet_bonds_made": ["Mo–Se from 4.20 to 2.68 Å"], "largest_move_of_a_sheet_atom_A": 1.32, "cell_moment_muB": {"r²SCAN+rVV10": 1.0, "HSE06+rVV10": 1.0, "rev-vdW-DF2": 1.0, "RPBE": 1.0}, "highest_filled_and_lowest_empty_level_from_the_upper_vacuum_eV": {"r²SCAN+rVV10": [-5.19, -4.8], "HSE06+rVV10": [-5.52, -4.77]}}, "deepest_minimum": {"height_A": 2.16, "nearest_neighbours_A": {"Mo": [2.78, 2.81, 2.85]}, "guest_hirshfeld_moment_muB": 0.02, "guest_bader_charge_e": 0.08, "sheet_bonds_opened": ["Mo–Se from 2.53 to 3.74 Å", "Mo–Se from 2.53 to 3.70 Å"], "sheet_bonds_made": ["Mo–Se from 4.20 to 2.65 Å", "Mo–Se from 4.20 to 2.67 Å"], "largest_move_of_a_sheet_atom_A": 1.57, "cell_moment_muB": {"r²SCAN+rVV10": 1.0, "HSE06+rVV10": 1.0, "rev-vdW-DF2": 1.0, "RPBE": 1.0}, "highest_filled_and_lowest_empty_level_from_the_upper_vacuum_eV": {"r²SCAN+rVV10": [-5.13, -4.62], "HSE06+rVV10": [-5.49, -4.45]}}, "top_of_the_path": {"height_A": 2.96, "nearest_neighbours_A": {"Se": [2.48, 2.49], "Mo": [2.94]}, "guest_hirshfeld_moment_muB": 0.0, "guest_bader_charge_e": 0.39, "largest_move_of_a_sheet_atom_A": 0.47, "cell_moment_muB": {"r²SCAN+rVV10": 1.0, "HSE06+rVV10": 1.0, "rev-vdW-DF2": 1.0, "RPBE": 1.0}, "highest_filled_and_lowest_empty_level_from_the_upper_vacuum_eV": {"r²SCAN+rVV10": [-4.86, -4.47], "HSE06+rVV10": [-5.1, -4.34]}, "energy_of_bending_the_sheet_alone_eV": 0.4}, "path": {"about": "From above to below, in r²SCAN+rVV10, without the finer mesh. Energies count from the landing from above, and the images' include the smearing's entropy.", "steps": [{"minimum_eV": 0.0, "height_A": 2.23, "nearest_neighbours_A": {"Mo": [2.8, 2.81, 2.84]}}, {"hop": "climbed", "top_eV": 0.33, "images_height_A": [2.23, 2.28, 2.32, 2.36, 2.4], "images_eV": [0.0, 0.12, 0.29, 0.33, 0.33], "images_cell_moment_muB": [1.0, 1.0, 1.0, 1.0, 1.0]}, {"minimum_eV": 0.33, "height_A": 2.4, "nearest_neighbours_A": {"Se": [2.69], "Mo": [2.77, 2.91, 2.93]}}, {"hop": "climbed", "top_eV": 1.09, "images_height_A": [2.4, 2.44, 2.92, 2.96, 2.96, 2.77, 2.25, 1.95, 1.59], "images_eV": [0.33, 0.2, 0.93, 0.97, 1.09, 1.0, 0.33, 0.08, -0.01], "images_cell_moment_muB": [1.0, 1.0, 1.0, 1.0, 1.0, 1.0, 1.0, 1.0, 1.0], "its_dips_relaxed": [{"minimum_eV": 0.16, "height_A": 2.41, "nearest_neighbours_A": {"Se": [2.69], "Mo": [2.78, 2.9, 2.92]}}]}, {"minimum_eV": -0.01, "height_A": 1.59, "nearest_neighbours_A": {"Se": [2.54], "Mo": [2.66, 2.89, 3.11]}}, {"hop": "climbed", "top_eV": 0.69, "images_height_A": [1.59, 0.96, 0.0, -0.64, -1.22, -1.59], "images_eV": [-0.01, 0.21, 0.69, 0.41, 0.09, -0.01], "images_cell_moment_muB": [1.0, 1.0, 1.0, 1.0, 1.0, 1.0]}, {"minimum_eV": -0.01, "height_A": -1.59, "nearest_neighbours_A": {"Se": [2.54], "Mo": [2.66, 2.89, 3.11]}}, {"hop": "a copy of another by symmetry", "top_eV": 1.09, "images_height_A": [-1.59, -1.95, -2.25, -2.77, -2.96, -2.96, -2.92, -2.44, -2.4], "images_eV": [-0.01, 0.08, 0.33, 1.0, 1.09, 0.97, 0.93, 0.2, 0.33], "images_cell_moment_muB": [1.0, 1.0, 1.0, 1.0, 1.0, 1.0, 1.0, 1.0, 1.0], "its_dips_relaxed": [{"minimum_eV": 0.16, "height_A": -2.41, "nearest_neighbours_A": {"Se": [2.69], "Mo": [2.78, 2.9, 2.92]}}]}, {"minimum_eV": 0.33, "height_A": -2.4, "nearest_neighbours_A": {"Se": [2.69], "Mo": [2.77, 2.91, 2.93]}}, {"hop": "a copy of another by symmetry", "top_eV": 0.33, "images_height_A": [-2.4, -2.36, -2.32, -2.28, -2.23], "images_eV": [0.33, 0.33, 0.29, 0.12, 0.0], "images_cell_moment_muB": [1.0, 1.0, 1.0, 1.0, 1.0]}, {"minimum_eV": 0.0, "height_A": -2.23, "nearest_neighbours_A": {"Mo": [2.8, 2.81, 2.84]}}], "crosses_this_far_from_the_axis_A": 3.0, "higher_paths_tops_eV": [1.56, 1.82]}, "structures": {"about": "Cartesian positions in Å, from r²SCAN+rVV10, of the guest and of 24 of the sheet's atoms about its way.", "cell": [[14.866, 8.583, 0.0], [-14.866, 8.583, 0.0], [0.0, 0.0, 17.0]], "empty": ["Mo 4.09 -3.28 0.00", "Mo 2.14 -0.85 0.00", "Se 3.93 -1.35 1.68", "Se 3.93 -1.35 -1.68", "Mo 5.65 -0.39 0.00", "Mo -0.38 -0.86 0.00", "Mo -2.23 2.57 0.00", "Mo 0.11 2.32 0.00", "Se 0.83 0.56 1.72", "Se 0.83 0.56 -1.72", "Se 0.81 4.11 1.64", "Se 0.81 4.11 -1.64", "Mo 4.16 2.47 0.00", "Se 5.73 1.48 1.66", "Se 5.73 1.48 -1.66", "Mo -2.32 -3.28 0.00", "Se -0.70 -4.23 1.68", "Se -0.70 -4.23 -1.68", "Mo 0.88 -3.24 0.00", "Se 2.47 -4.24 1.67", "Se 2.47 -4.24 -1.67", "Mo -3.90 -0.42 0.00", "Se -2.21 -1.35 1.67", "Se -2.21 -1.35 -1.67"], "landing_from_above": ["Ag 0.69 -1.50 2.22", "Mo 4.14 -3.37 0.02", "Mo 2.27 -0.91 -0.01", "Se 4.01 -1.47 1.70", "Se 4.00 -1.48 -1.69", "Mo 5.67 -0.48 0.01", "Mo -0.39 -0.08 0.01", "Mo -2.26 2.44 0.02", "Mo 0.36 2.42 -0.03", "Se 1.99 1.17 1.51", "Se 1.31 0.74 -1.73", "Se 0.71 4.20 1.69", "Se 0.72 4.20 -1.71", "Mo 3.94 2.28 0.04", "Se 5.66 1.43 1.64", "Se 5.63 1.42 -1.62", "Mo -2.30 -3.19 0.01", "Se -0.71 -4.18 1.68", "Se -0.68 -4.16 -1.62", "Mo 1.01 -3.24 0.04", "Se 2.51 -4.31 1.70", "Se 2.50 -4.28 -1.66", "Mo -3.93 -0.38 0.00", "Se -2.11 -1.19 1.62", "Se -2.07 -1.17 -1.59"], "deepest_minimum": ["Ag -0.84 1.22 2.17", "Mo 4.06 -3.30 0.00", "Mo 2.17 -0.61 0.02", "Se 3.95 -1.40 1.65", "Se 3.94 -1.40 -1.63", "Mo 5.69 -0.47 0.00", "Mo -0.54 -0.63 0.03", "Mo -2.26 2.31 0.02", "Mo 0.57 2.28 0.03", "Se 2.22 1.29 1.68", "Se 2.17 1.26 -1.64", "Se 0.78 4.19 1.66", "Se 0.76 4.15 -1.64", "Mo 4.00 2.31 0.00", "Se 5.70 1.43 1.64", "Se 5.69 1.42 -1.65", "Mo -2.38 -3.25 0.00", "Se -0.75 -4.19 1.65", "Se -0.74 -4.17 -1.66", "Mo 0.79 -3.08 0.00", "Se 2.39 -4.19 1.64", "Se 2.39 -4.18 -1.64", "Mo -3.95 -0.44 0.01", "Se -2.19 -1.34 1.71", "Se -2.17 -1.29 -1.67"], "top_of_the_path": ["Ag 2.22 -0.50 3.09", "Mo 4.09 -3.30 0.05", "Mo 2.08 -0.85 0.17", "Se 4.12 -1.42 1.75", "Se 3.86 -1.31 -1.54", "Mo 5.70 -0.37 0.02", "Mo -0.45 -0.89 0.05", "Mo -2.24 2.59 -0.02", "Mo 0.09 2.35 0.01", "Se 0.40 0.65 1.86", "Se 0.86 0.52 -1.60", "Se 0.82 4.14 1.63", "Se 0.82 4.10 -1.65", "Mo 4.34 2.53 -0.01", "Se 5.81 1.48 1.70", "Se 5.79 1.45 -1.71", "Mo -2.33 -3.31 0.00", "Se -0.72 -4.25 1.69", "Se -0.68 -4.22 -1.66", "Mo 0.87 -3.23 0.05", "Se 2.47 -4.25 1.71", "Se 2.47 -4.21 -1.63", "Mo -3.93 -0.43 -0.02", "Se -2.30 -1.41 1.68", "Se -2.22 -1.37 -1.67"]}, "run_times": ["relaxation with r²SCAN+rVV10 in our DFT code (3 atoms): 7 s on 8 vCPUs (AMD EPYC).", "starting structures, relaxed by the learned potential PET-MAD-S 1.6 (77 atoms): 75 s on 4 vCPUs (AMD EPYC).", "r²SCAN+rVV10 relaxations in our DFT code, with searches for lower electronic states, 34 runs (77 to 78 atoms): 185 to 1,369 s each on 16 vCPUs (AMD EPYC, Intel Xeon).", "a search for resting places and paths, by the learned potential PET-MAD-S 1.6 (78 atoms): 1,459 s on 8 vCPUs (AMD EPYC).", "r²SCAN+rVV10 climbing elastic band in our DFT code, with a search for lower electronic states at its top, 11 runs (78 atoms): 1,300 to 4,974 s each on 16 vCPUs (AMD EPYC, Intel Xeon).", "single points in our DFT code, with searches for lower electronic states, by r²SCAN+rVV10, rev-vdW-DF2, RPBE, 6 runs (1 to 78 atoms): 30 to 2,168 s each on 16 vCPUs (AMD EPYC, AMD EPYC 9755, Intel Xeon).", "HSE06+rVV10 single point in our DFT code, started from r²SCAN+rVV10's, with searches for lower electronic states, 4 runs (77 to 78 atoms): 40 to 102 s each on one H200.", "single points in our DFT code, with searches for lower electronic states, by r²SCAN+rVV10 (77 atoms): 301 s on 16 vCPUs (AMD EPYC).", "HSE06+rVV10 single point in our DFT code, started from r²SCAN+rVV10's, with searches for lower electronic states (1 atoms): 14 s on one H100.", "r²SCAN+rVV10 relaxation of the solid metal in our DFT code (1 atoms): 7 s on 8 vCPUs (AMD EPYC)."]}